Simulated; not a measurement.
{"formula": "Ba4P2Se", "space_group": "I4_1/amd", "property": "band gap", "method": {"name": "HSE06, without phonons or spin–orbit coupling, but for the values that name the coupling", "program": "dft", "known_error": "In our tests on 150 semiconductors to which it gave 1 to 4 eV, HSE06 missed the measured gap by 0.3 eV on average, and was up to about 1 eV too narrow in ionic ones."}, "values": {"band_gap_eV": 1.39, "gap_type": "direct", "valence_top_at": "Γ", "conduction_bottom_at": "Γ", "least_direct_gap_eV": 1.39, "band_gap_with_spin_orbit_eV": 1.38}, "structure": {"origin_choice": 2, "cell": {"a": 10.159, "c": 10.471}, "sites": [["Ba", "16h", 0, 0.0616, 0.7106], ["P", "8c", 0, 0, 0], ["Se", "4b", 0, 0.25, 0.375]], "relaxed_in": "r²SCAN+rVV10", "starting_structure": "a calculated one from the Alexandria database"}, "ground_state": {"method": "r²SCAN+rVV10", "program": "dft", "energy_above_hull_meV_per_atom": 86, "band_gap_eV": 1.02, "magnetic_order": "none"}, "notes_on_the_results": {"notes": ["The gap with spin–orbit coupling is HSE06's, less the 0.01 eV that the coupling takes from the gap in r²SCAN on this structure."]}, "run_times": {"this_property": ["HSE06 single point with band energies (14 atoms, 3×3×3 k-mesh, bands at 4 k-points): 43 s on 16 vCPUs (AMD EPYC).", "r²SCAN single point, 2 runs (14 atoms): 13 s (3×3×3 k-mesh) and 20 s (72 k-points) on 4 vCPUs (AMD EPYC).", "r²SCAN single point with band energies, 2 runs (14 atoms, 3×3×3 k-mesh): 16 s (bands at 3 k-points) and 19 s (bands at 25 k-points) on 4 vCPUs (AMD EPYC).", "r²SCAN+SOC single point with band energies (14 atoms, 3×3×3 k-mesh, with a search for the band edges over many further k-points): 23 s on 16 vCPUs (AMD EPYC).", "Together these used 22 vCPU-minutes.", "Of these, the runs added for a study of the band edges with spin–orbit coupling (methods run: r²SCAN, r²SCAN+SOC) used 11 vCPU-minutes.", "A calculation may also rest on runs that weren't added for it."]}}